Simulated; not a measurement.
{"formula": "ScMnCo4", "space_group": "F-43m", "property": "relaxed structure and formation energy", "method": {"name": "r²SCAN", "program": "dft", "known_error": "On magnetic metals in our tests, it missed measured formation enthalpies by 0.08 eV per atom and volumes by 2% on average. Its competing phases and elements may have used one too. Put on one zero, their energies agreed within 0.13 meV per atom in nine of ten, but about one magnetic run in fifty ended in another state."}, "notes": ["A learned potential took the relaxation's first steps, and DFT finished it. No distortion of lower symmetry was looked for, except any that an order of spins or orbitals brings, so the crystal may be unstable against one.", "The hull is built from a list of measured and predicted phases of these elements, in the same method. Most of those were relaxed by a learned potential and then loosely by DFT, which in a few left the potential's cell as it was.", "In our tests the cohesive energies of 22 transition metals missed by 0.4 eV per atom on average, and a compound carries its elements' errors in proportion.", "The states at the Fermi level are averaged over about 0.1 eV.", "The formation energy is relative to hcp Sc (ferromagnetic in r²SCAN, unlike the real metal; the moments lower that metal by about 40 meV per Sc atom), antiferromagnetic δ-Mn (lower in r²SCAN than its usual form) and ferromagnetic fcc Co (lower in r²SCAN than its usual form).", "Our list of phases has no other structure of this formula, so none was compared.", "r²SCAN puts the magnetic metals Cr, Fe and Co too low in energy beside many of their compounds, so one that has been made can seem unstable, most of all where that element is among its competing phases. In our tests, the formation energies of CoSb, Co₂P, Zr₂Co, HfCo₂, FeGe, FeSi and Cr₃Si lay about 0.1 to 0.2 eV per atom above measured ones, but those of Pt's alloys with Cr or Fe (CrPt₃, FePt, FePt₃ and Fe₃Pt) lay about as far below.", "r²SCAN can give a metal moments that are too large, or that the real one lacks, and can choose the wrong order."], "values": {"formation_energy_eV_per_atom": -0.236, "energy_above_hull_meV_per_atom": 0, "cohesive_energy_eV_per_atom": 4.6, "band_gap_eV": 0.0, "states_at_fermi_level_per_eV_per_atom": 1.05, "unenhanced_sommerfeld_coefficient_mJ_per_K2_per_mol_of_atoms": 2.46, "density_g_per_cm3": 7.15, "volume_Å3_per_atom": 12.99, "magnetic_order": "ferromagnetic", "kind_of_order_is_decided_in_this_method": true, "net_moment_μB_per_formula_unit": 9.9, "dimensions_of_bonding": 3, "is_polar": false, "nearest_neighbours_Å": {"Co–Co": 2.39, "Mn–Co": 2.81, "Sc–Co": 2.81}, "neighbours": {"Sc": "12 Co at 2.81 Å and 4 Mn at 2.94 Å", "Mn": "12 Co at 2.81 Å and 4 Sc at 2.94 Å", "Co": "6 Co (3 at 2.39 and 3 at 2.40 Å), 3 Mn at 2.81 Å and 3 Sc at 2.81 Å [icosahedron]"}, "lowest_mixture_of_other_formulas": [{"formula": "Sc3MnCo8", "space_group": "R3m", "share_of_atoms": 0.667, "formation_energy_eV_per_atom": -0.253, "structure_is_from": "Alexandria"}, {"formula": "MnCo2", "space_group": "Cmmm", "share_of_atoms": 0.333, "formation_energy_eV_per_atom": -0.151, "structure_is_from": "our own calculations"}], "energy_above_that_mixture_meV_per_atom": -17}, "structure": {"cell": {"a": 6.781}, "sites": [["Sc", "4a", 0, 0, 0], ["Mn", "4c", 0.25, 0.25, 0.25], ["Co", "16e", 0.6246, 0.6246, 0.6246]], "relaxed_in": "r²SCAN", "before_relaxation": {"source": "a guess, made by putting other elements into another crystal's structure, and relaxing or resizing it with learned potentials", "space_group": "F-43m", "cell": {"a": 6.77}, "sites": [["Sc", "4a", 0, 0, 0], ["Mn", "4c", 0.25, 0.25, 0.25], ["Co", "16e", 0.6247, 0.6247, 0.6247]]}}, "notes_on_the_results": {"notes": ["The relaxed crystal is itself among the listed phases, one built by analogy with a form of ScMnNi₄."]}, "run_times": {"relaxation_and_ground_state": ["The learned potential PET-OMat, first guess at the structure, which DFT may not use (6 atoms): 8 s on 4 vCPUs (Intel Xeon).", "r²SCAN single point, 5 runs (spin-polarised): from 12 s (6 atoms, 5×5×5 k-mesh) to 5.1 min (6 atoms, 8×8×8 k-mesh, light settings) on 4 vCPUs (AMD EPYC), summing to 9.7 min.", "r²SCAN relaxation (6 atoms, 8×8×8 k-mesh, spin-polarised, 5 steps): 23 s on 4 vCPUs (AMD EPYC).", "r²SCAN relaxation (12 atoms, 256 k-points, spin-polarised, 6 steps): 26 s on 16 vCPUs (AMD EPYC).", "r²SCAN single point, 7 runs (spin-polarised): from 10 s (6 atoms, 8×8×8 k-mesh, light settings) to 31 s (12 atoms, 256 k-points, light settings) on 4 vCPUs (AMD EPYC), summing to 2.4 min.", "r²SCAN single point, 2 runs (12 atoms, spin-polarised): 18 s (256 k-points, light settings) and 26 s (576 k-points) on 16 vCPUs (AMD EPYC).", "r²SCAN single point with band energies (6 atoms, 11×11×11 k-mesh, bands at 108 k-points, spin-polarised): 26 s on 4 vCPUs (AMD EPYC).", "Together these used 71 vCPU-minutes."]}}